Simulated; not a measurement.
{"formula": "CaAu4In", "space_group": "Cmmm", "property": "Mössbauer parameters", "of": {"nucleus": "197Au"}, "method": {"name": "r²SCAN", "program": "dft", "known_error": "Those of linear gold(I) were 11 to 38% too small, and those of square-planar gold(III) up to 1.9 mm/s off, most of all where the measured one is near zero."}, "notes": ["Spin–orbit coupling is left out, which can move the gradients at and beside Au and In. In our tests it moved some heavy elements' by next to nothing, and Bi's in Bi₂Se₃ by over half.", "The line was fitted to shifts from −1.47 to +2.45 mm/s, so one outside that range may be further off."], "values": {"sites": {"Au1": {"isomer_shift_mm_per_s": null, "quadrupole_splitting_mm_per_s": 1.36, "Vzz_1e21_V_per_m2": 12.7, "asymmetry": 0.17, "Vzz_axis": "along a"}, "Au2": {"isomer_shift_mm_per_s": null, "quadrupole_splitting_mm_per_s": 1.08, "Vzz_1e21_V_per_m2": 9.78, "asymmetry": 0.49, "Vzz_axis": "along c"}}}, "structure": {"cell": {"a": 5.182, "b": 8.927, "c": 5.159}, "sites": [["Ca", "2a", 0, 0, 0], ["Au", "4i", 0, 0.3358, 0], ["Au", "4j", 0, 0.1715, 0.5], ["In", "2c", 0.5, 0, 0.5]], "relaxed_in": "r²SCAN", "starting_structure": "a calculated one from the Alexandria database"}, "ground_state": {"method": "r²SCAN", "program": "dft", "energy_above_hull_meV_per_atom": 68, "magnetic_order": "none"}, "notes_on_the_results": {"notes": ["The parameters are for atoms at rest. Velocities are for the γ ray of 77.3 keV. The splitting has the sign of eQVzz, for the ground level's tabulated quadrupole moment Q of +547 mb (Stone, IAEA, INDC(NDS)-0833, 2021). A site's number counts its element's sites in the structure's order.", "At Au1 the isomer shift comes out as +3.41 mm/s.", "At Au2 the isomer shift comes out as +2.22 mm/s.", "By Löwdin's projections in the DFT code, Au1's d orbitals hold 9.72 electrons, and dxy + dx²−y² − (dxz + dyz)/2 − dz² is −0.02, with z along the axis of Vzz; Au2's d orbitals hold 9.71 electrons, and dxy + dx²−y² − (dxz + dyz)/2 − dz² is −0.02, with z along the axis of Vzz. These counts move charge from anions to cations, so they compare only between sites with like neighbours, and to about 0.03 electron. A positive imbalance makes Vzz more positive, but uneven p orbitals, which aren't counted, often outweigh it.", "The isomer shift is against a source in Pt, from the density at the nucleus by a straight line that is fitted to the measured shifts of 12 sites. It misses those by nearly a fifth of their range, so the shift isn't given as a value."]}, "run_times": {"this_property": ["r²SCAN single point with electric field gradients (6 atoms, 3,456 k-points): 84 s on 4 vCPUs (Intel Xeon).", "r²SCAN single point with electric field gradients on a coarser k-mesh as a check (6 atoms, 1,536 k-points): 68 s on 4 vCPUs (Intel Xeon).", "r²SCAN single point (6 atoms, 720 k-points): 52 s on 4 vCPUs (Intel Xeon).", "Together these used 14 vCPU-minutes."]}}